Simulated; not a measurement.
{"formula": "Mg2MnN2", "space_group": "C2/m", "property": "magnetic ground state among collinear orders", "method": {"name": "r²SCAN", "program": "dft", "known_error": "On insulators without a U in our tests, it told rightly whether a magnet has a net moment or is an antiferromagnet in 124 of 135, missed measured ordered moments by 0.4 μB on average, and gave an order to 9 of 22 that really have none. Its competing phases and elements may have used one too. Put on one zero, their energies agreed within 0.13 meV per atom in nine of ten, but about one magnetic run in fifty ended in another state."}, "notes": ["The moments are spins alone, and a site's is that within a sphere whose radius is about 0.4 of its atom's shortest bond."], "caution": "Some of these results are doubtful; see the notes after them.", "values": {"magnetic_order": "antiferromagnetic", "kind_of_order_is_decided_in_this_method": true, "net_moment_μB_per_formula_unit": 0.0, "site_moments_μB": {"Mn": [2.94, -2.94]}, "list_of_orders": [{"order": "the ground state's order (spins opposed in all of the Mn–Mn pairs at 2.77 Å, all at 3.43 Å and all at 5.04 Å)", "energy_meV_per_magnetic_atom": -170}, {"order": "spins opposed in all of the Mn–Mn pairs at 2.77 Å, all at 3.43 Å and half at 5.04 Å", "energy_meV_per_magnetic_atom": -162}, {"order": "spins opposed in none of the Mn–Mn pairs at 2.77 Å, all at 3.43 Å and half at 5.04 Å", "energy_meV_per_magnetic_atom": -93}, {"order": "spins opposed in none of the Mn–Mn pairs at 2.77 Å, all at 3.43 Å and none at 5.04 Å", "energy_meV_per_magnetic_atom": -84}, {"order": "parallel spins", "energy_meV_per_magnetic_atom": 0}]}, "structure": {"cell": {"a": 9.769, "b": 4.241, "c": 6.203, "beta": 112.93}, "sites": [["Mg", "4i", 0.0114, 0, 0.2287], ["Mg", "4i", 0.3319, 0, 0.9286], ["Mn", "4i", 0.3487, 0, 0.4002], ["N", "4i", 0.1791, 0, 0.1064], ["N", "4i", 0.4972, 0, 0.7206]], "relaxed_in": "r²SCAN", "starting_structure": "a calculated one from the Materials Project"}, "ground_state": {"method": "r²SCAN", "program": "dft", "energy_above_hull_meV_per_atom": 64}, "notes_on_the_results": {"notes": ["By their coarse meshes of k-points, the list's energies can be several meV off.", "Spins are opposed in all of the Mn–Mn pairs at 2.72 Å and in all at 3.41 Å. The spins form alternating (100) layers, 1.8 to 2.7 Å apart.", "This is the lowest state found from 12 collinear starts. The list's distances and energies, per Mn, are from rougher runs with fewer k-points, on the structure relaxed from parallel spins. With the two compared states relaxed and with the full k-points, this state lies 184 meV per Mn below parallel spins. The list leaves out further states, from −64 up. In the list, the states at −93, −84 and 0 are metals.", "Without a U, the gap in r²SCAN of a compound with moments on an open d shell can be several times too narrow."]}}